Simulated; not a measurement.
{"material": "amorphous Sb₂₄Te₇₆", "family": "chalcogenide glasses", "design": {"Ge": 0, "As": 0, "Sb": 24, "Si": 0, "Ga": 0, "chalcogens": {"Te": 100}}, "nominal_atomic_percent": {"Sb": 24, "Te": 76.0}, "method": "A learned potential (a NEP fitted to r²SCAN-D3) cooled 16 melts of about 400 atoms from 1400 K at 0.5 K/ps in LAMMPS. The melts were cooled under 0.1 GPa, which was then released. The densities and neighbours are the potential's, at 300 K, over the 14 that stayed amorphous. The mean coordination counts an atom's neighbours, which lie within 1.18 times the sum of the covalent radii. The neighbours are counted in the same way. The rest are means over small cells, which the potential quenched faster. r²SCAN-D3 in the DFT code relaxed the atoms without spin, in a cell whose volume the potential had set, and HSE06 was run on the result. A gap lies between a cell's highest filled and lowest empty levels at Γ. The gap without tail states leaves about four orbitals per hundred atoms out of each band. The formation energy is from the elements' crystals, with no correction. The quench is many orders of magnitude faster than any real melt's, and the glass has no hydrogen or pores, so a deposited film may be denser or lighter. This composition may crystallise or unmix when it is really melted. In tests r²SCAN-D3 lowered the potential's resting cells by 20 to 75 meV/atom, so the potential's structures are approximate. No glass with Sb and without Ge was compared with measurements. In such selenides this potential has given Sb four Se at 2.72 Å, where measured Ge–Ga–Sb–Se glasses have three at 2.58 Å, so this network may be its artefact.", "check_against_measurements": {"summary": "This method's density was compared with 44 bulk chalcogenide glasses. It was 5% low on average and 12% low at worst, and a change between any two was off by 4.4% (root mean square). Between like glasses of one series it did no better than keeping the volume of an atom constant. The error follows the composition, for a reason that is unchecked. Ge–As–Se glasses with at most 25% Ge and at least 60% Se were 6 to 10% too light and GeS₂ 12%, while selenides with 33 to 40% Ge were within 2%, glasses with Ga within about 3%, and tellurides 0 to 5% too light. The number density is the same quantity over the known mean mass, so it has the same errors. No deposited film was compared, and nor was any gap, formation energy or coordination number.", "properties": {"density": {"bar": "met", "least_change_taken_as_resolved": "13%"}, "number density": {"bar": "met", "least_change_taken_as_resolved": "13%"}}}, "density_g_per_cm3": {"mean": 6.071, "standard_error": 0.006}, "atoms_per_nm3": {"mean": 28.969, "standard_error": 0.027}, "mean_coordination": {"mean": 3.126, "standard_error": 0.019}, "formation_energy_ev_per_atom": {"mean": 0.035, "standard_error": 0.004}, "r2scan_gap_ev": {"mean": 0.245, "standard_error": 0.017}, "r2scan_gap_without_tail_states_ev": {"mean": 0.803, "standard_error": 0.047}, "hse06_gap_ev": {"mean": 0.352, "standard_error": 0.016}, "hse06_gap_without_tail_states_ev": {"mean": 1.044, "standard_error": 0.057}, "each_glass_density_g_per_cm3": [6.094, 6.048, 6.05, 6.071, 6.049, 6.057, 6.04, 6.087, 6.079, 6.067, 6.055, 6.091, 6.102, 6.1], "neighbours": {"Sb": {"Sb": {"number": 0.013, "distance_angstrom": 3.002}, "Te": {"number": 4.215, "distance_angstrom": 3.011}}, "Te": {"Sb": {"number": 1.331, "distance_angstrom": 3.011}, "Te": {"number": 1.447, "distance_angstrom": 2.985}}}, "small_cells": {"asked": 6, "relaxed": 6, "with_hse06": 6, "whose_relaxation_ended_early": 0, "with_crystalline_order": 0}, "run_times": ["a learned potential's quench at 0.5 K/ps in LAMMPS, 4 melts to a run, 4 runs (400 atoms): 4,987 to 5,058 s each on 4 vCPUs (AMD EPYC).", "a learned potential's quench of 6 small cells in LAMMPS (82 atoms): 274 s on 4 vCPUs (AMD EPYC).", "r²SCAN-D3 relaxation, 6 runs (77 to 83 atoms): 128 to 1,334 s each on 16 vCPUs (AMD EPYC, Intel Xeon).", "r²SCAN-D3 single point, 6 runs (77 to 83 atoms): 9 to 28 s each on 16 vCPUs (AMD EPYC, Intel Xeon).", "HSE06 single point, 6 runs (77 to 83 atoms): 30 to 166 s each on 16 vCPUs (AMD EPYC, Intel Xeon)."]}